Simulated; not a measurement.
{"formula": "Rb2Pm2US6", "space_group": "C2/m", "property": "electric field gradients and quadrupole couplings", "method": {"name": "r²SCAN+rVV10", "program": "our DFT code", "known_error": "In our tests on 74 crystals, none a known magnet or with a U, 83 quadrupole couplings lay typically 10% from the measured ones, but small ones can be far off, and in four salts with nearly degenerate d orbitals Fe's Mössbauer splittings were mostly 1.6 to 3 times too large."}, "notes": ["The gradients are for atoms at rest. Vzz is the tensor's principal value of largest size. A coupling is the size of eQVzz/h, for the isotope's tabulated quadrupole moment Q (Stone, IAEA, INDC(NDS)-0833, 2021). A site's number counts its element's sites in the structure's order.", "Spin–orbit coupling is left out, which can move the gradients at and beside U. In our tests it moved some heavy elements' by next to nothing, and Bi's in Bi₂Se₃ by over half.", "The gradients are those of the magnetic state, whose order, uneven filling of the orbitals or slight distortion can give a site a gradient or an asymmetry that the structure's symmetry forbids. Where it makes a site's atoms differ, the largest is given. An NQR line leaves out the hyperfine field of that order, which would split it.", "Any hyperfine field from the 4f moments of Pm is left out.", "The remaining notes are on the crystal's structure and ground state.", "Pm is calculated as trivalent, with its 4f electrons held in the core, so their moment and levels are left out. Its PAW file is pslibrary's, regenerated with an added f projector that was set by agreement with VASP.", "A partly filled 5f shell has several states in r²SCAN, and a calculation can end in one that is up to 0.1 eV per atom above the lowest, with another gap and another ranking of the magnetic orders.", "The ground state's moments on uranium are the spins alone, without the orbital moments that spin–orbit coupling brings. The real moments on uranium, and their order, may be quite different, or they may vanish.", "r²SCAN puts the filled 5f levels of uranium too high and the empty ones too low, so the real gap may be much wider than r²SCAN's.", "r²SCAN+rVV10 can choose the wrong magnetic order, or give one to a crystal that really has none."], "caution": "The crystal's structure or ground state is in some doubt; see the notes after the results.", "values": {"sites": {"Rb": {"Vzz_1e21_V_per_m2": -4.78, "asymmetry": 0.15, "Vzz_axis": "at 46° to its shortest bond (to S)", "isotope": "87Rb", "quadrupole_coupling_size_MHz": 15.4, "highest_NQR_line_MHz": 7.74}, "Pm": {"Vzz_1e21_V_per_m2": null}, "U": {"Vzz_1e21_V_per_m2": null}, "S1": {"Vzz_1e21_V_per_m2": -0.79, "asymmetry": 0.2, "isotope": "33S", "quadrupole_coupling_size_MHz": 1.33, "highest_NQR_line_MHz": 0.67}, "S2": {"Vzz_1e21_V_per_m2": 0.48, "asymmetry": 0.35, "isotope": "33S", "quadrupole_coupling_size_MHz": 0.813, "highest_NQR_line_MHz": 0.414}}}, "structure": {"cell": {"a": 7.139, "b": 12.251, "c": 8.083, "beta": 107.28}, "sites": [["Rb", "4g", 0, 0.1701, 0], ["Pm", "4h", 0, 0.3347, 0.5], ["U", "2c", 0, 0, 0.5], ["S", "4i", 0.2563, 0, 0.3078], ["S", "8j", 0.2257, 0.162, 0.6912]], "relaxed_in": "r²SCAN+rVV10", "starting_structure": "a calculated one from the Alexandria database"}, "ground_state": {"method": "r²SCAN+rVV10", "program": "our DFT code", "energy_above_hull_meV_per_atom": 21, "magnetic_order_without_4f_moments": "antiferromagnetic", "kind_of_order_is_decided_in_this_method": false}, "notes_on_the_results": {"notes": ["In 10²¹ V/m², Vzz comes out as +6.17 (asymmetry 0.10) at Pm. That isn't given as a value, since the 4f electrons are frozen as a round shell, which leaves out their own gradient.", "In 10²¹ V/m², Vzz comes out as +11.3 (asymmetry 0.01) at U. That isn't given as a value, since the f shell may be partly filled, and this calculation can't be relied on for which of its orbitals are filled.", "The remaining notes are on the crystal's structure and ground state.", "The magnetic order is undecided, since the lowest states are too close to rank with confidence.", "A further run in VASP shows that spin–orbit coupling may open, close or invert a gap in the ground state."]}, "run_times": {"this_property": ["Our DFT code, r²SCAN+rVV10 single point with electric field gradients (22 atoms, 72 k-points, spin-polarised): 2.3 min on 16 vCPUs (Intel Xeon)."]}}